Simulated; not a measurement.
{"material": "amorphous SiO₂/largely crystalline HfO₂ with an oxide layer of 75% Zr and 25% Nb", "family": "dipole layers between amorphous silica and largely crystalline hafnia", "design": {"dopant": "Nb", "codopant": "Zr", "share": 75}, "added_cations_1e14_per_cm2": {"Nb": 1.81, "Zr": 5.44}, "method": "Learned potentials made this structure. NEP89 quenched the two films, and PET-MAD relaxed them, and then, with every mass set to 25 u, melted the middle of the stack at 5000 K, held it at 3200 K for 4.5 ps, cooled it to 1400 K in 9 ps and then to 100 K, and relaxed it. r²SCAN at 500 eV (PAW, Γ point, dipole correction) then relaxed it for up to 12 steps, towards 0.12 eV/Å. Atoms tagged 0 stayed where the potentials put them, and those tagged 2 moved as one body. The undoped stacks' and crystalline oxides' values were calculated beforehand in the DFT code, with the same PAW files. A threshold shift is the vacuum step of a blank, which is the same stack with a layer of HfO₂, less this stack's.", "check_against_measurements": "This method missed its check: for six elements, differences between mean shifts were 0.32 V off, where 0.25 was allowed and predicting no change gives 0.44. That supports a large change's direction, and not its size. The other quantities are unchecked. No measured shift was compared for Nb. No measured shift was compared for Zr.", "limits": "There is no silicon channel, gate metal or fixed charge, and the layer was put at the interface by hand. The potentials have no explicit long-range electrostatics. PET-MAD's energies favour large dipoles more than r²SCAN's do, so it probably exaggerates differences between layers. The slab's free faces can set its gap. The melt's height is fixed by an assumed volume for each oxide, which the added thickness mostly repeats.", "note": "This is one small glass. Its step scatters from glass to glass by 0.6 to 1.2 V, depending on the layer, so only the mean of many is a prediction. A state's shares are as the DFT code divides it among the atoms, and another division would give other shares.", "zero_of_the_shifts": "The blank only adds HfO₂ to HfO₂, which should shift nothing, yet its vacuum step lies 0.26 ± 0.05 V from that of the stack with no layer, for an unknown cause. So the zero of these shifts is unsure by about that much, and those from the blank were mostly more negative than the measured ones. This layer's mean shift is negative from the blank and positive from the stack with no layer, so the calculation doesn't show which way it moves a threshold.", "threshold_shift_of_all_cells_V": {"mean": -0.087, "standard_error": 0.065, "cells": 128, "mean_from_the_stack_with_no_layer": 0.178}, "r2SCAN": {"vacuum_step_hafnia_less_silica_eV": -2.178, "slab_gap_eV": 3.583, "highest_filled_state_shares": {"O": 0.95, "Si": 0.02, "Hf": 0.0, "Nb": 0.0, "Zr": 0.03}, "lowest_empty_state_shares": {"O": 0.32, "Si": 0.01, "Hf": 0.02, "Nb": 0.55, "Zr": 0.1}, "threshold_shift_V": 0.888, "largest_force_left_eV_per_angstrom": 0.106, "dopants": {"Nb": {"effective_coordination_number": 4.15, "oxygen_bond_angstrom": 1.868, "share_of_its_oxygens_on_Si": 0.38, "share_of_its_oxygens_on_Hf": 0.38}, "Zr": {"effective_coordination_number": 4.89, "oxygen_bond_angstrom": 2.067, "share_of_its_oxygens_on_Si": 0.39, "share_of_its_oxygens_on_Hf": 0.68}}, "Si_O_Si_bridges": 39, "oxygens_on_one_Si": 18, "O_O_bonds": 0}, "structure_from_the_learned_potentials": {"cell_angstrom": [10.5, 10.5, 29.0], "elements": "O O O Si O Si Si Si Si O O O Si O O Si O O Si O Si O O Si O Si O Si O Si O O O O O Si O O Si O Si O O O O O O Si O O O O O O O Si O Si Si Si Si O Si O O O O O Si O O O O Hf O Hf Hf O O O O O O O O O Hf Hf O O O Hf O Hf O O O O Hf O Hf O O O Hf O Hf Hf O O O O Hf Hf Hf O Hf Hf O Hf O O O Hf Hf Hf O O O Hf O Hf O O O O O O O O Hf O O O Nb O O Zr O O O O Zr O O O O O O O O Zr Zr Zr O Zr O O Nb", "tags": "1010011110010111110000110000100011111101010100100001000111101011010101002212212212222111212111222221221121112122122111121111221212211121211112221111111111111111111111111", "positions_angstrom": [[2.685, 5.22, 10.275], [8.64, 5.703, 7.465], [2.028, 9.756, 9.085], [5.654, 4.928, 6.656], [6.681, 10.021, 8.765], [6.126, 0.998, 9.033], [2.206, 2.664, 13.501], [2.34, 6.277, 11.489], [1.568, 4.792, 9.164], [6.353, 4.644, 8.102], [8.553, 8.902, 7.347], [1.393, 2.797, 12.101], [1.719, 0.686, 8.446], [6.327, 2.291, 14.87], [8.871, 4.923, 12.419], [8.477, 1.024, 10.683], [4.911, 0.668, 10.056], [9.675, 2.049, 10.881], [2.967, 1.622, 5.877], [2.766, 3.223, 5.566], [8.082, 9.222, 8.844], [2.188, 3.916, 7.935], [7.92, 7.891, 9.727], [0.653, 2.562, 10.687], [8.873, 7.211, 5.318], [7.969, 4.474, 8.312], [9.904, 9.843, 5.306], [2.728, 4.519, 6.52], [6.496, 3.949, 12.19], [0.227, 0.651, 5.847], [0.451, 7.987, 6.688], [4.494, 1.259, 5.384], [7.281, 1.782, 9.844], [8.974, 10.261, 9.762], [8.114, 4.526, 9.918], [2.766, 8.353, 9.296], [1.537, 1.643, 9.714], [0.808, 1.04, 16.37], [8.563, 2.838, 5.924], [3.715, 9.878, 11.854], [8.208, 5.837, 5.895], [3.733, 3.174, 13.299], [2.876, 1.287, 7.471], [6.737, 4.454, 15.972], [8.455, 3.114, 7.538], [5.592, 3.574, 5.79], [1.742, 6.139, 15.267], [9.53, 8.482, 6.134], [0.432, 0.506, 7.463], [6.58, 5.996, 5.847], [1.726, 0.815, 5.185], [2.087, 7.654, 10.617], [4.114, 5.325, 6.781], [0.811, 6.047, 8.474], [7.326, 1.817, 5.509], [7.318, 7.867, 11.256], [6.807, 6.334, 11.396], [4.835, 9.664, 10.713], [0.058, 10.097, 16.356], [1.43, 6.865, 7.222], [6.962, 2.878, 16.288], [1.761, 5.754, 6.071], [7.6, 4.913, 11.429], [0.445, 3.968, 9.934], [8.563, 4.352, 5.239], [1.107, 5.756, 12.39], [5.712, 1.647, 7.623], [4.322, 8.591, 9.616], [5.797, 2.002, 6.052], [8.347, 8.187, 12.433], [2.737, 7.598, 7.852], [9.898, 2.016, 5.543], [8.203, 3.052, 22.002], [9.677, 10.051, 23.386], [4.472, 5.872, 17.885], [9.679, 3.052, 23.386], [1.84, 8.301, 22.283], [1.81, 6.599, 18.092], [0.473, 4.8, 23.754], [2.953, 6.551, 21.998], [9.44, 2.831, 14.289], [5.674, 6.553, 21.804], [8.532, 1.303, 23.815], [3.281, 4.802, 23.812], [8.201, 6.555, 22.002], [8.325, 1.9, 16.317], [5.534, 3.071, 19.675], [5.569, 6.44, 19.642], [0.472, 8.302, 23.757], [4.332, 8.193, 19.386], [5.673, 10.052, 21.805], [8.229, 1.287, 18.474], [9.514, 2.97, 18.172], [0.462, 6.757, 19.703], [0.426, 3.051, 21.798], [5.721, 1.301, 23.761], [2.955, 3.052, 21.998], [8.532, 8.304, 23.815], [4.427, 3.05, 23.388], [6.76, 6.879, 17.986], [7.09, 1.303, 22.29], [3.28, 1.302, 23.812], [9.611, 8.437, 19.868], [10.149, 4.814, 16.047], [7.092, 4.802, 22.288], [0.666, 10.165, 11.976], [8.219, 8.243, 18.379], [0.345, 10.04, 19.711], [0.424, 10.05, 21.799], [6.721, 4.752, 20.088], [0.424, 6.552, 21.8], [8.533, 4.804, 23.814], [5.781, 6.274, 16.271], [7.088, 8.303, 22.292], [1.842, 4.8, 22.283], [4.12, 3.056, 18.132], [3.025, 1.315, 18.493], [5.514, 9.96, 19.58], [9.612, 6.488, 18.296], [4.424, 10.051, 23.389], [3.994, 7.737, 16.08], [7.981, 0.762, 12.199], [1.262, 4.809, 20.044], [10.472, 6.779, 16.396], [1.841, 1.302, 22.282], [9.677, 6.552, 23.386], [7.096, 10.017, 18.295], [5.721, 4.801, 23.759], [4.379, 1.241, 19.948], [4.424, 6.55, 23.389], [5.676, 3.051, 21.804], [10.36, 2.846, 16.074], [2.222, 8.51, 13.994], [9.643, 10.182, 17.817], [3.279, 8.302, 23.81], [9.672, 10.122, 14.966], [0.472, 1.302, 23.754], [6.907, 1.42, 20.102], [1.652, 3.037, 18.104], [9.621, 1.188, 19.966], [0.326, 2.905, 19.65], [2.952, 10.052, 21.999], [8.201, 10.053, 22.002], [5.72, 8.302, 23.764], [2.134, 10.03, 12.856], [1.848, 10.102, 18.363], [6.795, 8.225, 20.153], [5.438, 3.886, 13.825], [0.954, 8.708, 16.497], [6.61, 2.586, 17.862], [6.144, 8.998, 11.368], [7.138, 10.019, 14.606], [8.194, 1.043, 14.13], [4.256, 10.244, 17.879], [9.783, 6.802, 14.467], [2.333, 1.098, 13.893], [3.522, 6.522, 12.597], [1.396, 3.486, 14.632], [8.812, 8.032, 16.478], [1.642, 8.336, 20.153], [4.529, 5.429, 14.826], [10.321, 4.981, 13.727], [2.928, 4.727, 18.534], [8.221, 8.346, 14.421], [4.124, 4.761, 20.107], [3.011, 8.489, 17.84], [1.662, 1.373, 20.121], [6.673, 7.216, 14.865], [3.137, 6.927, 14.49]]}, "structure_after_r2SCAN": {"cell_angstrom": [10.5, 10.5, 29.0], "elements": "O O O Si O Si Si Si Si O O O Si O O Si O O Si O Si O O Si O Si O Si O Si O O O O O Si O O Si O Si O O O O O O Si O O O O O O O Si O Si Si Si Si O Si O O O O O Si O O O O Hf O Hf Hf O O O O O O O O O Hf Hf O O O Hf O Hf O O O O Hf O Hf O O O Hf O Hf Hf O O O O Hf Hf Hf O Hf Hf O Hf O O O Hf Hf Hf O O O Hf O Hf O O O O O O O O Hf O O O Nb O O Zr O O O O Zr O O O O O O O O Zr Zr Zr O Zr O O Nb", "tags": "1010011110010111110000110000100011111101010100100001000111101011010101002212212212222111212111222221221121112122122111121111221212211121211112221111111111111111111111111", "positions_angstrom": [[2.742, 5.199, 10.197], [8.64, 5.703, 7.465], [2.049, 9.762, 9.085], [5.654, 4.928, 6.656], [6.681, 10.021, 8.765], [6.143, 1.007, 9.025], [2.248, 2.513, 13.451], [2.454, 6.246, 11.412], [1.57, 4.788, 9.145], [6.353, 4.644, 8.102], [8.553, 8.902, 7.347], [1.362, 2.807, 12.114], [1.719, 0.686, 8.446], [6.41, 2.146, 14.711], [8.949, 4.866, 12.369], [8.499, 1.016, 10.622], [4.968, 0.679, 10.096], [9.688, 2.037, 10.886], [2.967, 1.622, 5.877], [2.766, 3.223, 5.566], [8.082, 9.222, 8.844], [2.188, 3.916, 7.935], [7.89, 7.877, 9.688], [0.657, 2.563, 10.675], [8.873, 7.211, 5.318], [7.969, 4.474, 8.312], [9.904, 9.843, 5.306], [2.728, 4.519, 6.52], [6.565, 3.88, 12.106], [0.227, 0.651, 5.847], [0.451, 7.987, 6.688], [4.494, 1.259, 5.384], [7.326, 1.796, 9.788], [9.004, 10.257, 9.715], [8.164, 4.519, 9.902], [2.804, 8.367, 9.272], [1.551, 1.649, 9.716], [0.933, 0.934, 16.295], [8.563, 2.838, 5.924], [3.697, 9.835, 11.798], [8.208, 5.837, 5.895], [3.785, 2.961, 13.192], [2.876, 1.287, 7.471], [6.789, 4.329, 15.774], [8.455, 3.114, 7.538], [5.592, 3.574, 5.79], [1.836, 5.986, 15.186], [9.53, 8.482, 6.134], [0.432, 0.506, 7.463], [6.58, 5.996, 5.847], [1.726, 0.815, 5.185], [2.159, 7.651, 10.607], [4.114, 5.325, 6.781], [0.811, 6.047, 8.474], [7.326, 1.817, 5.509], [7.333, 7.838, 11.221], [6.86, 6.301, 11.414], [4.866, 9.654, 10.694], [0.169, 9.998, 16.195], [1.43, 6.865, 7.222], [7.032, 2.762, 16.112], [1.761, 5.754, 6.071], [7.658, 4.887, 11.404], [0.459, 3.982, 9.951], [8.563, 4.352, 5.239], [1.278, 5.728, 12.388], [5.712, 1.647, 7.623], [4.362, 8.618, 9.556], [5.797, 2.002, 6.052], [8.441, 8.19, 12.312], [2.737, 7.598, 7.852], [9.898, 2.016, 5.543], [8.214, 2.94, 21.778], [9.688, 9.939, 23.162], [4.501, 5.795, 17.667], [9.69, 2.94, 23.162], [1.851, 8.189, 22.059], [1.843, 6.503, 17.899], [0.484, 4.688, 23.53], [2.964, 6.439, 21.775], [9.576, 2.709, 14.18], [5.685, 6.441, 21.581], [8.543, 1.191, 23.591], [3.292, 4.69, 23.589], [8.212, 6.443, 21.778], [8.399, 1.796, 16.171], [5.541, 2.961, 19.447], [5.602, 6.328, 19.412], [0.483, 8.19, 23.533], [4.374, 8.098, 19.15], [5.684, 9.94, 21.581], [8.267, 1.163, 18.291], [9.52, 2.886, 18.021], [0.504, 6.644, 19.5], [0.437, 2.939, 21.574], [5.732, 1.189, 23.538], [2.966, 2.94, 21.774], [8.543, 8.192, 23.591], [4.438, 2.938, 23.165], [6.813, 6.749, 17.77], [7.101, 1.191, 22.066], [3.291, 1.19, 23.588], [9.653, 8.332, 19.668], [10.201, 4.712, 15.89], [7.103, 4.69, 22.064], [0.64, 10.09, 11.8], [8.26, 8.11, 18.194], [0.39, 9.926, 19.494], [0.435, 9.938, 21.575], [6.748, 4.639, 19.868], [0.435, 6.44, 21.576], [8.544, 4.692, 23.59], [5.833, 6.161, 16.051], [7.099, 8.191, 22.068], [1.853, 4.688, 22.059], [4.138, 2.961, 17.892], [3.042, 1.203, 18.212], [5.535, 9.863, 19.335], [9.641, 6.362, 18.12], [4.435, 9.939, 23.165], [4.069, 7.647, 15.832], [7.962, 0.68, 12.104], [1.318, 4.697, 19.842], [10.553, 6.666, 16.236], [1.852, 1.19, 22.058], [9.688, 6.44, 23.162], [7.15, 9.9, 18.098], [5.732, 4.689, 23.535], [4.389, 1.133, 19.681], [4.436, 6.438, 23.165], [5.687, 2.939, 21.58], [10.46, 2.751, 15.991], [2.163, 8.309, 13.792], [9.717, 10.082, 17.624], [3.29, 8.19, 23.587], [9.841, 10.039, 14.78], [0.483, 1.19, 23.53], [6.921, 1.302, 19.892], [1.643, 2.972, 17.858], [9.656, 1.072, 19.771], [0.362, 2.804, 19.447], [2.963, 9.94, 21.775], [8.212, 9.941, 21.778], [5.731, 8.19, 23.54], [2.067, 9.881, 12.723], [1.936, 9.957, 18.21], [6.821, 8.106, 19.935], [5.474, 3.732, 13.698], [1.059, 8.605, 16.332], [6.641, 2.47, 17.671], [6.137, 8.941, 11.38], [7.28, 9.915, 14.572], [8.303, 0.935, 14.008], [4.309, 10.146, 17.614], [9.891, 6.702, 14.324], [2.282, 0.93, 13.793], [3.709, 6.444, 12.442], [1.533, 3.344, 14.633], [8.912, 7.948, 16.32], [1.668, 8.217, 19.968], [4.563, 5.278, 14.674], [10.433, 4.854, 13.627], [2.957, 4.633, 18.3], [8.321, 8.231, 14.289], [4.152, 4.653, 19.874], [3.081, 8.378, 17.582], [1.698, 1.281, 19.879], [6.769, 7.076, 14.661], [3.17, 6.794, 14.296]]}, "run_times": ["melt and quench of 2 cells with the learned potential PET-MAD, 64 runs (169 atoms): 2,537 to 5,374 s each on 4 vCPUs (AMD EPYC, Intel Xeon).", "r²SCAN relaxation, 128 runs (169 atoms): 93 to 1,081 s each on 16 vCPUs (AMD EPYC, Intel Xeon).", "HSE06 single point, 4 runs (169 atoms): 486 to 819 s each on 16 vCPUs (AMD EPYC, Intel Xeon)."]}